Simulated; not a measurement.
{"formula": "Ca4Zn3FeSi8O24", "space_group": "P1", "property": "orbital make-up of the electronic states", "method": {"name": "r²SCAN+U (U = 2.5 eV on Fe), with Löwdin's projections of the states", "program": "our DFT code", "known_error": "In our tests on eleven compounds of Cr to Ni, VASP's U, which acts on other orbitals than our DFT code's, gave the d states 1 to 9 points more of the valence edge, in one made the lowest empty state another band's, and moved the d states' centre up by up to 0.4 eV and the anion's p down by up to 0.6 in the five where those were compared, while another choice of orbitals often changes a share by 10 to 60% of itself."}, "notes": ["Our DFT code projects the states on free atoms' orbitals, made orthogonal by Löwdin's method, and our own script averages over energy, so counts and shares are approximate.", "A shell's centre is the mean energy of the middle 80% of its filled states, over all its element's atoms, and its marks are the means around their 10% and 90% points. Its count includes its share of the bonds, so a formally empty shell has one too.", "What a shell has below the lowest energy that is counted, as in the 2s bands of N, O and F, is left out, so its count can be short.", "In our tests against measurement (in arXiv:1505.05245 and arXiv:2007.11150), r²SCAN put the d states of Zn and Cd 1.6 to 3.2 eV too high.", "Energies are from the valence-band top, and states are counted down to −12 eV, or −17 for Zn 3d. A shell may have gaps between its marks, so its centre is a mean and needn't be a level. Weight in a distant band can pull a mark far out, and the centre too.", "The U lowers the filled states of the shell that it acts on and raises the empty ones, so these figures depend on its size.", "The shares of the highest filled and the lowest empty state are means over any states that are degenerate with them. Those within 0.3 eV can differ, since a flatter band nearby can outweigh that state.", "The empty d shell of Ca is projected on for the shares, and not for the counts.", "The d shell of Ca is wide enough to take in part of the neighbours' states, so its weight in the filled states can be too high.", "The remaining notes are on the crystal's structure and ground state.", "In our tests on oxides, the gap in r²SCAN with a U missed measured ones by 0.5 eV on average, and was about as often too wide as too narrow.", "r²SCAN+U can choose the wrong magnetic order, or give one to a crystal that really has none."], "caution": "Some of these results are doubtful; see the notes after them.", "structure": {"cell": {"a": 5.259, "b": 6.633, "c": 13.322, "alpha": 90.73, "beta": 101.26, "gamma": 101.46}, "sites": [["Ca", "1a", 0, 0, 0], ["Ca", "1a", 0.2006, 0.3996, 0.7031], ["Ca", "1a", 0.4941, 0.9955, 0.5009], ["Ca", "1a", 0.7018, 0.3973, 0.2007], ["Zn", "1a", 0.3048, 0.6044, 0.3038], ["Zn", "1a", 0.3976, 0.7935, 0.8988], ["Zn", "1a", 0.8031, 0.6051, 0.805], ["Fe", "1a", 0.8966, 0.7908, 0.3976], ["Si", "1a", 0.0606, 0.5061, 0.0413], ["Si", "1a", 0.1408, 0.8932, 0.6638], ["Si", "1a", 0.2369, 0.0778, 0.253], ["Si", "1a", 0.4682, 0.3206, 0.9486], ["Si", "1a", 0.5563, 0.5037, 0.542], ["Si", "1a", 0.6427, 0.8913, 0.1602], ["Si", "1a", 0.7328, 0.0788, 0.7553], ["Si", "1a", 0.9653, 0.3185, 0.4494], ["O", "1a", 0.0599, 0.6726, 0.9549], ["O", "1a", 0.0819, 0.5867, 0.1563], ["O", "1a", 0.1188, 0.81, 0.5495], ["O", "1a", 0.1417, 0.727, 0.7505], ["O", "1a", 0.2395, 0.9053, 0.3361], ["O", "1a", 0.2685, 0.3285, 0.5182], ["O", "1a", 0.2917, 0.3689, 0.0359], ["O", "1a", 0.3346, 0.0903, 0.9076], ["O", "1a", 0.3678, 0.3087, 0.2941], ["O", "1a", 0.4137, 0.0308, 0.1657], ["O", "1a", 0.428, 0.0693, 0.6876], ["O", "1a", 0.4706, 0.4941, 0.8657], ["O", "1a", 0.5507, 0.6682, 0.455], ["O", "1a", 0.5817, 0.5851, 0.6571], ["O", "1a", 0.6207, 0.8114, 0.0453], ["O", "1a", 0.6402, 0.723, 0.2456], ["O", "1a", 0.7305, 0.9043, 0.8378], ["O", "1a", 0.7727, 0.3306, 0.017], ["O", "1a", 0.7862, 0.3658, 0.5355], ["O", "1a", 0.8362, 0.0867, 0.4092], ["O", "1a", 0.8675, 0.3089, 0.7967], ["O", "1a", 0.9093, 0.0305, 0.6682], ["O", "1a", 0.9312, 0.066, 0.1854], ["O", "1a", 0.9673, 0.4909, 0.3655]], "relaxed_in": "r²SCAN+U (U = 2.5 eV on Fe)", "starting_structure": "a calculated one from the Materials Project"}, "values": {"filled_shells": {"Zn 3d": {"electrons_per_atom": 10.0, "centre_eV": -5.6, "lower_mark_eV": -7.0, "upper_mark_eV": -3.3}, "Fe 3d": {"electrons_per_atom": 6.2, "centre_eV": -3.26, "lower_mark_eV": -6.3, "upper_mark_eV": -0.3}, "Si 3p": {"electrons_per_atom": 0.9, "centre_eV": -6.74, "lower_mark_eV": -9.3, "upper_mark_eV": -3.7}, "O 2p": {"electrons_per_atom": 5.2, "centre_eV": -4.98, "lower_mark_eV": -8.2, "upper_mark_eV": -2.7}}, "shares_within_0.3_eV_of_the_valence_band_top_percent": {"Fe 3d": 91, "O 2p": 7, "the rest": 1}, "shares_within_0.3_eV_of_the_conduction_band_bottom_percent": {"Ca 3d": 4, "O 2p": 3, "Si 3p": 1, "the rest": 92}, "shares_of_the_highest_filled_state_percent": {"Fe 3d": 92, "O 2p": 7, "the rest": 1}, "shares_of_the_lowest_empty_state_percent": {"Ca 3d": 3, "O 2p": 1, "the rest": 95}, "other_spins_edge_below_the_valence_band_top_eV": 1.34, "other_spins_edge_above_the_conduction_band_bottom_eV": 0.04, "top_and_bottom_have_opposite_spins": true}, "ground_state": {"method": "r²SCAN+U", "program": "our DFT code", "energy_above_hull_meV_per_atom": 8, "magnetic_order": "ferromagnetic", "kind_of_order_is_decided_in_this_method": false}, "notes_on_the_results": {"notes": ["The rest of the states lies in shells that aren't named, such as most elements' outer s, or in no orbital, as between the atoms. At the conduction-band bottom it is so large that the named shells are a poor description. Most metals' empty p shells aren't projected on, so their neighbours' counts and shares take in part of that weight.", "The remaining notes are on the crystal's structure and ground state.", "The magnetic order is undecided, since the lowest states are too close to rank with confidence.", "The electrons with a U may settle in several states, and this is the lowest that a search found in this cell."]}, "run_times": {"this_property": ["Our DFT code, r²SCAN+U single point with density of states, 2 runs (40 atoms, 60 k-points, 495-point k-mesh for the density of states, spin-polarised): 10 to 11 min each on 16 vCPUs (AMD EPYC).", "Of these, the runs added for the analysis of the shells (methods run: r²SCAN+U) used 2.8 vCPU-hours.", "Of these, the runs added for the analysis of the band edges (methods run: r²SCAN+U) used 2.7 vCPU-hours.", "A calculation may also rest on runs that weren't added for it."]}}